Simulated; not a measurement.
{"formula": "Ca2CeF8", "space_group": "C2/m", "property": "band gap", "method": {"name": "HSE06, without phonons or spin–orbit coupling, but for the values that name the coupling", "program": "dft", "known_error": "In our three tests on gaps that end in an empty f level, HSE06 without spin–orbit coupling lay 0 to 1.1 eV above the measured optical gap."}, "notes": ["HSE06's band edges were sought on its k-mesh, at points where the ground state's bands lie at or near their edges, and where its own levels pointed to a narrower gap. So a place that symmetry doesn't fix is usually taken from those bands, and is only rough.", "Coordinates of k are in the reciprocal axes of the conventional cell."], "values": {"band_gap_eV": 3.88, "gap_type": "indirect", "valence_top_at": "zone-boundary point k = (1, 0, −0.5)", "conduction_bottom_at": "zone-boundary point k = (0.5, 0.5, 0)", "least_direct_gap_eV": 3.91, "least_direct_gap_at": "near k = (0.33, 0.44, 0)", "band_gap_with_spin_orbit_eV": 3.79}, "structure": {"cell": {"a": 13.823, "b": 3.913, "c": 5.378, "beta": 108.65}, "sites": [["Ca", "4i", 0.3116, 0, 0.3098], ["Ce", "2a", 0, 0, 0], ["F", "4i", 0.091, 0, 0.4116], ["F", "4i", 0.1573, 0, 0.9489], ["F", "4i", 0.287, 0, 0.6965], ["F", "4i", 0.468, 0, 0.1962]], "relaxed_in": "r²SCAN", "starting_structure": "a calculated one from the Alexandria database"}, "ground_state": {"method": "r²SCAN", "program": "dft", "energy_above_hull_meV_per_atom": 28, "band_gap_eV": 2.13, "magnetic_order": "none"}, "notes_on_the_results": {"notes": ["The gap with spin–orbit coupling is HSE06's, less the 0.09 eV that the coupling takes from the gap in r²SCAN on this structure."]}, "run_times": {"this_property": ["HSE06 single point with band energies (11 atoms, 72 k-points, bands at 2 k-points): 34 s on 16 vCPUs (Intel Xeon).", "r²SCAN+SOC single point with band energies (11 atoms, 72 k-points, with a search for the band edges over many further k-points): 8 s on 16 vCPUs (AMD EPYC).", "Together these used 11 vCPU-minutes.", "Of these, the runs added for a study of the band edges with spin–orbit coupling (methods run: r²SCAN+SOC) used 2.1 vCPU-minutes.", "A calculation may also rest on runs that weren't added for it."]}}